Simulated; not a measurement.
{"formula": "Li4CaCu3F12", "space_group": "Im-3", "property": "magnetic ground state among collinear orders", "method": {"name": "r²SCAN", "program": "dft", "known_error": "On insulators without a U in our tests, it told rightly whether a magnet has a net moment or is an antiferromagnet in 124 of 135, missed measured ordered moments by 0.4 μB on average, and gave an order to 9 of 22 that really have none. Its competing phases and elements may have used any of our builds. Put on one zero, their energies agreed within 0.13 meV per atom in nine of ten, but about one magnetic run in fifty ended in another state."}, "notes": ["The moments are spins alone, and a site's is that within a sphere whose radius is about 0.4 of its atom's shortest bond."], "caution": "Some of these results are doubtful; see the notes after them.", "structure": {"cell": {"a": 7.327}, "sites": [["Li", "8c", 0.25, 0.25, 0.25], ["Ca", "2a", 0, 0, 0], ["Cu", "6b", 0, 0.5, 0.5], ["F", "24g", 0, 0.1722, 0.3062]], "relaxed_in": "r²SCAN", "starting_structure": "a calculated one from the Alexandria database"}, "values": {"magnetic_order": "ferromagnetic", "kind_of_order_is_decided_in_this_method": false, "net_moment_μB_per_formula_unit": 3.0, "magnetisation_T": 0.18, "site_moments_μB": {"Cu": 0.76, "F": 0.06}, "list_of_orders": [{"order": "parallel spins", "energy_meV_per_magnetic_atom": 0}, {"order": "spins opposed in all of the Cu–Cu pairs at 3.66 Å", "energy_meV_per_magnetic_atom": 0.0}, {"order": "spins opposed in 2/3 of the Cu–Cu pairs at 3.66 Å", "energy_meV_per_magnetic_atom": 0.6}, {"order": "spins opposed in 1/3 of the Cu–Cu pairs at 3.66 Å", "energy_meV_per_magnetic_atom": 0.7}]}, "ground_state": {"method": "r²SCAN", "program": "dft", "energy_above_hull_meV_per_atom": 8}, "notes_on_the_results": {"notes": ["By their coarse meshes of k-points, the list's energies can be several meV off.", "The lowest orders that were compared lie within 1 meV per magnetic atom of each other, so in this method the crystal would order only below about 10 K, if at all, unless other pairs of spins couple more strongly.", "The magnetic order is undecided, since the lowest states are too close to rank with confidence. One of them has opposed spins and no net moment, and the values are for another.", "This is the lowest state found from five collinear starts. The list's distances and energies, per Cu, are from rougher runs with fewer k-points, on the structure relaxed from parallel spins. With the full k-points, and relaxed only where that promised a gain, the best other state lies within 0.1 meV per Cu of it. The list leaves out the state without moments, which lies at +672.", "Without a U, the gap in r²SCAN of a compound with moments on an open d shell can be several times too narrow."]}}